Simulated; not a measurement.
{"formula": "C16H12CdCl2N4O2", "space_group": "C2/c", "property": "spin–orbit splittings at the band edges", "method": {"name": "r²SCAN with spin–orbit coupling", "program": "dft", "known_error": "In our tests on 11 semiconductors with no atom heavier than tellurium, r²SCAN's split-off energies were typically 5% under the measured ones (in Carrier and Wei, arXiv:cond-mat/0403409), while its gaps are usually too narrow, and its spin splittings have had only one test against measurement (Sakano et al., arXiv:1205.3005)."}, "notes": ["The bands, and so the gap, were made self-consistent with spin–orbit coupling, with no atom moved.", "The crystal has an inversion, which with time reversal keeps every level twofold, so no band's spins are split.", "Coordinates of k are in the reciprocal axes of the conventional cell.", "The remaining notes are on the crystal's structure and ground state.", "The gap in r²SCAN+rVV10 is typically 20 to 30% too narrow, by our tests."], "structure": {"cell": {"a": 28.455, "b": 3.719, "c": 17.629, "beta": 122.49}, "sites": [["Cd", "4e", 0, 0.092, 0.25], ["C", "8f", 0.0786, 0.0026, 0.139], ["C", "8f", 0.0959, 0.1109, 0.5833], ["C", "8f", 0.1137, 0.0401, 0.7322], ["C", "8f", 0.1306, 0.0381, 0.3738], ["C", "8f", 0.1483, 0.2699, 0.6185], ["C", "8f", 0.1672, 0.191, 0.7677], ["C", "8f", 0.1838, 0.3077, 0.7101], ["C", "8f", 0.2044, 0.2233, 0.8641], ["O", "8f", 0.2483, 0.1442, 0.0968], ["N", "8f", 0.0956, 0.0672, 0.2877], ["N", "8f", 0.1829, 0.0927, 0.9127], ["H", "8f", 0.0384, 0.1286, 0.1121], ["H", "8f", 0.0685, 0.0762, 0.5113], ["H", "8f", 0.1178, 0.1205, 0.4191], ["H", "8f", 0.1612, 0.3649, 0.5743], ["H", "8f", 0.2079, 0.1085, 0.9826], ["H", "8f", 0.2246, 0.4287, 0.7392], ["Cl", "8f", 0.0314, 0.4151, 0.8721]], "relaxed_in": "r²SCAN+rVV10", "starting_structure": "a measured one from the Crystallography Open Database"}, "values": {"r²SCAN_gap_without_the_coupling_eV": 3.33, "r²SCAN_gap_with_the_coupling_eV": 3.33, "valence_top_at": "near k = (0.81, 0.31, 0.19)", "conduction_bottom_at": "near k = (0.97, 0.47, 0.03)", "valence_spin_splitting_meV": 0, "valence_spin_splitting_coefficient_α_eV_Å": 0, "conduction_spin_splitting_meV": 0, "conduction_spin_splitting_coefficient_α_eV_Å": 0}, "ground_state": {"method": "r²SCAN+rVV10", "program": "dft", "energy_above_hull_meV_per_atom": 180, "magnetic_order": "none"}, "notes_on_the_results": {"notes": ["Without the coupling, neither edge is a threefold level that lies clear of the other bands, so no split-off energy is given."]}, "run_times": {"this_property": ["r²SCAN single point, 2 runs (74 atoms): 11 s (20 k-points) and 20 s (60 k-points) on 16 vCPUs (AMD EPYC).", "r²SCAN single point with band energies, 2 runs (74 atoms, 20 k-points): 22 s (bands at 28 k-points) and 24 s (bands at 43 k-points) on 16 vCPUs (AMD EPYC).", "r²SCAN+SOC single point with band energies (74 atoms, 20 k-points, with a search for the band edges over many further k-points): 41 s on 16 vCPUs (AMD EPYC).", "Together these used 31 vCPU-minutes."]}}